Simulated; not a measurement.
{"material": "amorphous Zn₆₀Ga₂₀W₂₀ oxide", "nominal_atomic_percent": {"Ga": 8.0, "O": 60.0, "W": 8.0, "Zn": 24.0}, "how_its_cells_were_made": "The learned potential PET-MAD-S 1.6 cooled 6 melts of about 100 atoms (starting temperature 3400 to 4100 K) at 75 to 91 K/ps, with its pressure corrected to DFT's, to 45% of their starting temperature, and then to 300 K in a few ps. VASP, in r²SCAN+rVV10 without spin, then relaxed each glass's atoms and volume at 0 K. Springs kept the hot anions from pairing. So fast a quench leaves more disorder than a real glass has, and the composition may really crystallise or unmix.", "cell": "Number 1 of 6. One cell's values scatter about the glass's.", "atoms_in_the_cell": {"Ga": 8, "O": 60, "W": 8, "Zn": 24}, "structure": {"method": "A learned potential's quench, last relaxed in r²SCAN+rVV10 by our DFT code.", "cubic_cell_side_angstrom": 10.982, "positions_angstrom": {"Ga": [[4.76, 0.58, 1.54], [7.36, 5.69, 2.45], [7.26, 1.37, 10.46], [9.62, 3.98, 4.3], [3.27, 6.11, 10.28], [8.3, 6.65, 5.01], [7.44, 1.86, 5.45], [1.5, 7.79, 1.6]], "O": [[4.77, 6.22, 6.8], [5.86, 8.69, 7.9], [10.95, 6.94, 7.7], [0.55, 10.05, 8.23], [3.19, 1.47, 1.28], [4.09, 2.49, 7.82], [7.1, 8.78, 10.74], [10.26, 1.91, 8.83], [1.68, 5.99, 9.44], [3.79, 10.65, 8.2], [3.97, 4.57, 10.95], [2.01, 0.78, 6.58], [9.48, 2.76, 0.41], [6.14, 2.49, 4.29], [1.79, 1.34, 9.44], [10.31, 0.55, 6.28], [5.99, 6.83, 1.58], [6.35, 1.38, 1.11], [6.03, 4.27, 1.94], [4.68, 9.76, 1.13], [3.06, 3.06, 4.97], [4.05, 5.37, 3.88], [10.13, 10.14, 4.13], [4.55, 0.2, 3.36], [8.44, 5.82, 0.78], [9.55, 7.88, 9.58], [7.61, 0.11, 4.89], [8.98, 2.8, 5.58], [5.94, 0.51, 9.3], [2.37, 4.5, 2.27], [0.25, 7.21, 0.31], [7.15, 3.14, 10.03], [4.92, 0.39, 6.02], [4.33, 7.33, 9.42], [6.67, 5.88, 4.48], [8.59, 0.17, 10.15], [8.42, 4.1, 2.97], [4.85, 8.59, 4.29], [0.33, 0.75, 0.62], [8.48, 9.78, 7.78], [1.77, 5.79, 5.09], [1.08, 3.46, 10.85], [6.75, 1.83, 7.18], [1.25, 9.26, 5.39], [1.31, 0.78, 3.86], [7.48, 6.74, 7.11], [3.1, 7.1, 0.92], [2.31, 9.67, 10.32], [9.29, 8.13, 5.61], [0.79, 3.71, 7.0], [8.52, 7.04, 3.15], [0.47, 3.67, 3.97], [7.22, 9.71, 2.87], [0.46, 7.09, 2.94], [1.98, 9.42, 2.26], [9.71, 5.48, 5.34], [10.02, 5.03, 9.52], [8.76, 1.23, 2.57], [9.63, 9.65, 1.53], [6.39, 5.79, 9.41]], "W": [[2.14, 4.4, 4.06], [8.85, 10.5, 2.89], [5.15, 1.08, 7.67], [10.92, 2.14, 10.57], [0.87, 0.01, 5.4], [10.92, 6.54, 9.51], [5.86, 6.9, 8.0], [2.1, 10.69, 8.88]], "Zn": [[5.79, 4.13, 10.87], [6.25, 8.71, 1.59], [10.28, 2.56, 6.98], [7.12, 6.88, 10.82], [4.29, 1.65, 4.52], [6.98, 9.79, 9.05], [8.83, 10.03, 5.92], [9.08, 7.88, 7.6], [9.88, 6.73, 1.82], [9.01, 9.32, 10.75], [4.9, 6.83, 4.9], [3.63, 9.33, 3.11], [2.36, 2.75, 6.97], [0.34, 5.49, 6.47], [5.91, 10.16, 4.53], [8.58, 4.3, 10.61], [9.77, 0.02, 8.48], [5.64, 4.28, 4.08], [4.01, 8.72, 10.71], [7.24, 2.64, 2.37], [10.9, 8.05, 4.47], [2.79, 3.24, 0.78], [4.35, 5.76, 1.94], [1.72, 0.31, 1.9]]}}, "density": {"method": "The volume that VASP's r²SCAN+rVV10 gave after the learned potential's quench.", "known_error": "It was 4% from the measured density (root mean square) in 45 oxide glasses and dense films.", "g_per_cm3": 5.71}, "thermal_conductivity": {"method": "Calculated by the harmonic theory of Allen and Feldman, in r²SCAN+rVV10 without spin, by our plane-wave PAW DFT code. That relaxed the cell's atoms again at its volume, to 0.003 eV/Å, and found its force constants by perturbation theory, at 500 eV and Γ. They were interpolated to 4×4×4 wavevectors, with the long-ranged forces of the Born charges. A mode's diffusivity sums its couplings to the others by the heat flux, and we gave that sum's delta function a Gaussian's standard deviation of 0.97 meV, which is four spacings of the lower half of the modes. The modes have Bose–Einstein statistics, and the structure is frozen at every temperature. Anharmonicity, the long free paths of sound waves, any electrons' heat and a film's interfaces are left out.", "known_error": "It usually reads low, and it failed its check on films. For about 55 bulk oxide glasses at room temperature, it gave a median 0.8 of the measured value, and 0.65 to 1.1 for eight in ten. About a quarter of those were measured as diffusivities, which we multiplied by our own heat capacities. For 19 oxide and nitride films the median was 0.8 too, but that range was 0.5 to 1.6, and it predicted the changes between one laboratory's films no better than assuming none. In–Zn and In–Ga–Zn oxides read 0.45 to 0.75, and no oxide of Hf or Zr could be checked. Other temperatures are nearly unchecked, and the cold values can be much lower still, as Si₃N₄'s was at 100 K.", "at_300_k_w_per_m_k": 0.618, "along_x_y_and_z_at_300_k_w_per_m_k": [0.629, 0.607, 0.617], "by_temperature_w_per_m_k": {"100 K": 0.38, "150 K": 0.48, "200 K": 0.543, "250 K": 0.587, "300 K": 0.618, "400 K": 0.656, "500 K": 0.679, "600 K": 0.692}}, "dielectric_response": {"method": "Perturbation theory in r²SCAN+rVV10 by our DFT code, on a shifted 2×2×2 mesh, with the ions' part from the harmonic modes at Γ. One soft mode can dominate that part in a cell.", "known_error": "These weren't themselves checked against measurements. In 356 oxide cells both constants were a median 2% above those of a method in VASP, whose static constant erred by about 25% against measured oxides. That one was 1.6 to 1.8 times too high for five of nine films with much La or Zr, and only 0.4 to 0.6 of the four highest measured constants, those of Nb₂O₅, SrTa₂O₆, LaLuO₃ and a bismuth borate.", "electronic_dielectric_constant": 3.69, "static_dielectric_constant": 13.4, "mean_born_charges_e": {"Ga": 2.99, "O": -1.92, "W": 4.93, "Zn": 2.15}}, "run_times": ["r²SCAN+rVV10 relaxation, perturbation theory with a field and Allen–Feldman sums in our DFT code (100 atoms): 401 s on 16 vCPUs (AMD EPYC)."]}